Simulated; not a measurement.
{"material": "amorphous Sb₂₉Ge₂₆Te₂₄Se₂₁", "nominal_atomic_percent": {"Ge": 26.0, "Sb": 29.0, "Se": 21.0, "Te": 24.0}, "how_its_cells_were_made": "A learned potential (a NEP) cooled 6 melts of about 100 atoms (starting temperature 1200 K) at 0.7 K/ps, under 0.3 GPa, and another, PET-MAD, annealed them. VASP, in r²SCAN+rVV10 without spin, then relaxed each glass's atoms and volume at 0 K. The melts were cooled under a load, which was chosen to bring six trial glasses near their measured densities. So fast a quench leaves more disorder than a real glass has, and the composition may really crystallise or unmix.", "cell": "Number 1 of 6. One cell's values scatter about the glass's.", "atoms_in_the_cell": {"Ge": 25, "Sb": 28, "Se": 20, "Te": 23}, "structure": {"method": "A learned potential's quench, last relaxed in r²SCAN+rVV10 by our DFT code.", "cubic_cell_side_angstrom": 14.343, "positions_angstrom": {"Ge": [[8.54, 7.01, 12.91], [8.83, 3.26, 4.77], [8.97, 1.07, 5.83], [7.72, 8.96, 1.93], [5.85, 11.08, 3.97], [12.93, 13.49, 9.3], [11.18, 9.47, 7.13], [2.84, 12.77, 5.17], [9.25, 3.19, 10.19], [0.79, 5.83, 9.71], [10.38, 5.34, 9.28], [13.65, 7.8, 9.68], [13.86, 4.12, 8.44], [4.12, 10.03, 2.58], [0.96, 2.01, 11.18], [7.47, 4.73, 6.28], [10.98, 13.09, 7.74], [8.08, 8.05, 4.27], [3.22, 11.92, 1.26], [13.01, 0.18, 12.96], [8.51, 0.65, 2.07], [11.17, 5.84, 3.15], [10.32, 11.77, 12.0], [8.88, 13.27, 9.09], [5.5, 8.97, 0.89]], "Sb": [[3.26, 8.1, 4.22], [1.69, 11.33, 8.66], [4.68, 14.21, 1.32], [11.3, 7.27, 10.96], [10.04, 9.47, 9.56], [4.16, 0.56, 12.88], [11.1, 12.71, 1.82], [7.27, 13.26, 0.33], [0.33, 5.94, 1.32], [13.11, 13.42, 3.8], [0.53, 9.11, 3.92], [5.59, 3.59, 7.89], [0.46, 8.81, 0.98], [7.43, 3.39, 13.43], [3.23, 11.18, 12.96], [4.57, 6.27, 8.29], [5.45, 11.45, 8.21], [3.21, 5.21, 10.68], [2.33, 8.45, 13.1], [6.02, 10.52, 13.15], [13.71, 1.68, 2.71], [1.21, 3.22, 13.59], [2.13, 0.48, 6.82], [4.92, 6.62, 14.14], [1.2, 11.97, 3.13], [1.95, 4.04, 5.0], [10.46, 7.48, 5.42], [11.8, 8.43, 0.37]], "Se": [[11.16, 0.89, 6.68], [1.75, 1.56, 3.75], [7.3, 11.72, 10.07], [0.13, 2.86, 6.5], [3.86, 3.08, 13.58], [5.16, 13.25, 4.66], [10.71, 0.88, 1.08], [10.79, 11.5, 5.94], [2.98, 10.7, 6.39], [11.96, 5.18, 7.47], [7.4, 5.93, 0.55], [8.78, 13.75, 4.14], [7.79, 11.31, 2.55], [9.12, 9.13, 14.33], [10.06, 14.1, 11.06], [11.79, 5.82, 0.64], [11.09, 3.57, 4.19], [2.73, 2.79, 9.72], [0.02, 13.15, 7.19], [12.05, 11.04, 10.28]], "Te": [[6.91, 0.62, 12.23], [12.5, 12.0, 13.78], [0.65, 0.47, 0.47], [6.34, 8.09, 11.67], [10.14, 3.51, 12.71], [13.79, 6.05, 4.04], [2.12, 6.43, 6.97], [7.3, 0.56, 7.78], [3.26, 5.93, 2.3], [3.89, 9.64, 9.74], [7.0, 9.8, 5.92], [14.06, 5.45, 12.21], [12.91, 2.22, 9.99], [8.6, 6.67, 7.7], [11.54, 9.39, 3.0], [0.91, 13.74, 11.54], [3.63, 13.56, 9.07], [7.38, 2.91, 2.63], [4.37, 2.54, 5.59], [6.37, 6.05, 4.31], [6.99, 4.64, 10.88], [13.82, 9.14, 7.36], [0.21, 9.49, 11.52]]}}, "density": {"method": "The volume that VASP's r²SCAN+rVV10 gave after the learned potential's quench.", "known_error": "It was about 4% under the measured density in 32 chalcogenide glasses and films.", "g_per_cm3": 5.48}, "thermal_conductivity": {"method": "Calculated by the harmonic theory of Allen and Feldman, in r²SCAN+rVV10 without spin, by our plane-wave PAW DFT code. That relaxed the cell's atoms again at its volume, to 0.003 eV/Å, and found its force constants by perturbation theory, at 300 eV and Γ. They were interpolated to 4×4×4 wavevectors, with the long-ranged forces of the Born charges. A mode's diffusivity sums its couplings to the others by the heat flux, and we gave that sum's delta function a Gaussian's standard deviation of 0.34 meV, which is four spacings of the lower half of the modes. The modes have Bose–Einstein statistics, and the structure is frozen at every temperature. Anharmonicity, the long free paths of sound waves, any electrons' heat and a film's interfaces are left out.", "known_error": "It usually reads low, and it failed its check on changes. For about 35 chalcogenide glasses and films at room temperature, it gave a median of about 0.75 of the measured value, and 0.6 to 1.15 for eight in ten. Most bulk selenides read about 0.7, as did Ge₂Sb₂Te₅, the best-measured film, while one laboratory's films and two Te-rich glasses mostly read high. It followed the changes among bulk Ge–Ga–Se glasses, but among like tellurides it did worse than assuming none. Other temperatures are unchecked, and many such glasses soften or crystallise below 600 K.", "at_300_k_w_per_m_k": 0.162, "along_x_y_and_z_at_300_k_w_per_m_k": [0.16, 0.169, 0.157], "by_temperature_w_per_m_k": {"100 K": 0.15, "150 K": 0.157, "200 K": 0.16, "250 K": 0.161, "300 K": 0.162, "400 K": 0.163, "500 K": 0.163, "600 K": 0.163}}, "dielectric_response": {"method": "Perturbation theory in r²SCAN+rVV10 by our DFT code, on one shifted k-point, with the ions' part from the harmonic modes at Γ. One soft mode can dominate that part in a cell.", "known_error": "These weren't checked against measurements, and defect levels in a quenched cell's gap can inflate them. In 99 chalcogenide cells the electronic constant was a median 6% above that of a method in VASP, and the static one 9%. In this cell, the program warned that the k-points may be too few for this response.", "electronic_dielectric_constant": 18.0, "static_dielectric_constant": 40.6, "mean_born_charges_e": {"Ge": 1.72, "Sb": 1.95, "Se": -2.45, "Te": -2.11}}, "run_times": ["r²SCAN+rVV10 relaxation, perturbation theory with a field and Allen–Feldman sums in our DFT code (96 atoms): 891 s on 16 vCPUs (AMD EPYC)."]}